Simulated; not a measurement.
{"formula": "Pb", "space_group": "Fm-3m", "property": "the elastic constants, and the bulk, shear and Young's moduli", "method": {"name": "small strains, starting from the crystal as relaxed in rVV10", "program": "VASP 6.6.1", "run_in": "rVV10", "as_run": ["VASP strained the relaxed crystal, in rVV10."], "in_general": "The cell is strained slightly along each independent direction, its atoms are relaxed, and the elastic constants are read from the stresses, in the ground state's own method and magnetic order. The moduli are Hill's means for a dense polycrystal at 0 K. They say how a perfect crystal gives at first, and nothing of when it yields or breaks. Our DFT code, VASP or ABINIT gives the forces and stresses, and our own scripts fit the constants to them. Outside our DFT code they also relax the atoms, and they correct VASP's stress for its cutoff."}, "notes": ["VASP strained the relaxed crystal, in rVV10."], "values": {"bulk_modulus_in_GPa": 41, "shear_modulus_in_GPa": 11, "Young's_modulus_in_GPa": 31}, "structure": {"cell": {"a": 5.069}, "sites": [["Pb", "4a", 0, 0, 0]], "relaxed_in": "rVV10", "starting_structure": "a measured one from the Crystallography Open Database"}, "notes_on_the_results": {"notes": ["Elastic constants in GPa (atoms relaxed under strains of about 2%): C₁₁ = 48.9, C₁₂ = 37.4, C₄₄ = 17.4.", "A polycrystal, by Hill's mean: bulk modulus 41.2 GPa, shear modulus 11.2 GPa, Young's modulus 30.8 GPa, Poisson's ratio 0.38."]}, "run_times": {"this_calculation": ["The learned potential PET-OMat, finite-difference Hessian to precondition DFT's relaxation, 2 runs (1 atom): 1 s each on 4 vCPUs (AMD EPYC).", "VASP, rVV10 relaxation in a fixed cell for the elastic constants, 2 runs (1 atom, 23×23×23 k-mesh, 1 step): 61 to 81 s each on 16 vCPUs (AMD EPYC).", "Together these used 38 vCPU-minutes."]}}